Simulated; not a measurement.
{"formula": "C6H6CuN2O4", "space_group": "C2/c", "property": "band gap", "method": {"name": "HSE06, without phonons or spin–orbit coupling", "program": "dft", "known_error": "In our tests on nine magnetic oxides of copper, HSE06's gap was always wider than the measured one, by 1.4 eV on average."}, "notes": ["Whether the gap is direct is judged in the zone of the magnetic cell, which is twice as large as the crystal's primitive cell and folds its bands.", "Excitations within a partly filled d shell can absorb light far below this gap.", "The remaining notes are on the crystal's structure and ground state.", "r²SCAN binds monovalent Cu in oxides too weakly against divalent Cu and the metal, by about 0.1 eV for each Cu atom in our test against measurement. So it makes Cu₂O unstable against CuO and Cu, though the real one is stable.", "r²SCAN+rVV10 can choose the wrong magnetic order, or give one to a crystal that really has none."], "structure": {"cell": {"a": 13.921, "b": 7.59, "c": 8.451, "beta": 124.71}, "sites": [["Cu", "4c", 0.25, 0.25, 0], ["C", "4e", 0, 0.1653, 0.25], ["C", "4e", 0, 0.8122, 0.25], ["C", "8f", 0.1024, 0.071, 0.365], ["C", "8f", 0.1649, 0.4603, 0.6595], ["O", "8f", 0.1468, 0.4981, 0.0022], ["O", "8f", 0.2162, 0.3185, 0.7489], ["N", "8f", 0.102, 0.1057, 0.8617], ["H", "4e", 0, 0.3076, 0.25], ["H", "4e", 0, 0.6698, 0.25], ["H", "8f", 0.1363, 0.4509, 0.2282], ["H", "8f", 0.1862, 0.1343, 0.4597]], "relaxed_in": "r²SCAN+rVV10", "starting_structure": "a measured one from the Crystallography Open Database"}, "values": {"band_gap_eV": 4.14, "gap_type": "direct", "least_direct_gap_eV": 4.14, "sizes_of_the_largest_moments_within_atomic_spheres_μB": {"Cu": 0.75}}, "ground_state": {"method": "r²SCAN+rVV10", "program": "dft", "energy_above_hull_meV_per_atom": 245, "band_gap_eV": 1.66, "magnetic_order": "antiferromagnetic"}, "run_times": {"this_property": ["HSE06 single point with band energies (76 atoms, 12 k-points, bands at 6 k-points, spin-polarised): 81 s on 32 vCPUs (AMD EPYC)."]}}